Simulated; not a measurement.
{"formula": "AgGa14Al", "space_group": "P4/mmm", "property": "relaxed structure and formation energy", "method": {"name": "r²SCAN", "program": "dft", "known_error": "On alloys and other crystals with few anions or none in our tests, it missed measured formation enthalpies by 0.05 eV per atom and volumes by 1.5% on average. Its competing phases and elements may have used any of our builds. Put on one zero, their energies agreed within 0.13 meV per atom in nine of ten, but about one magnetic run in fifty ended in another state."}, "notes": ["A learned potential took the relaxation's first steps, and DFT finished it. No distortion of lower symmetry was looked for, except any that an order of spins or orbitals brings, so the crystal may be unstable against one.", "The hull is built from a list of measured and predicted phases of these elements, in the same method. Most of those were relaxed by a learned potential and then loosely by DFT, which in a few left the potential's cell as it was.", "In our tests the cohesive energies of 22 transition metals missed by 0.4 eV per atom on average, and a compound carries its elements' errors in proportion.", "The states at the Fermi level are averaged over about 0.1 eV.", "A label such as Ga1 counts that element's sites, in the structure's order.", "The formation energy is relative to fcc Ag, α-Ga and fcc Al.", "Our list of phases has no other structure of this formula, so none was compared."], "structure": {"cell": {"a": 5.8, "c": 8.364}, "sites": [["Ag", "1a", 0, 0, 0], ["Ga", "1b", 0, 0, 0.5], ["Ga", "1d", 0.5, 0.5, 0.5], ["Ga", "2e", 0, 0.5, 0.5], ["Ga", "2f", 0, 0.5, 0], ["Ga", "8r", 0.2514, 0.2514, 0.2462], ["Al", "1c", 0.5, 0.5, 0]], "relaxed_in": "r²SCAN", "before_relaxation": {"source": "a calculated one from the Alexandria database", "space_group": "P4/mmm", "cell": {"a": 5.655, "c": 9.295}, "sites": [["Ag", "1a", 0, 0, 0], ["Ga", "1b", 0, 0, 0.5], ["Ga", "1d", 0.5, 0.5, 0.5], ["Ga", "2e", 0, 0.5, 0.5], ["Ga", "2f", 0, 0.5, 0], ["Ga", "8r", 0.2513, 0.2513, 0.2455], ["Al", "1c", 0.5, 0.5, 0]]}}, "values": {"formation_energy_eV_per_atom": 0.13, "energy_above_hull_meV_per_atom": 135, "cohesive_energy_eV_per_atom": 2.76, "band_gap_eV": 0.0, "states_at_fermi_level_per_eV_per_atom": 0.33, "unenhanced_sommerfeld_coefficient_mJ_per_K2_per_mol_of_atoms": 0.77, "density_g_per_cm3": 6.56, "volume_Å3_per_atom": 17.59, "magnetic_order": "none", "dimensions_of_bonding": 3, "is_polar": false, "nearest_neighbours_Å": {"Ga–Ga": 2.88, "Ag–Ga": 2.9, "Ga–Al": 2.9}, "neighbours": {"Ag": "12 Ga (4 at 2.90 and 8 at 2.91 Å) [cuboctahedron]", "Ga1, Ga2 and Ga3": "12 Ga at 2.90 to 2.96 Å [cuboctahedron]", "Ga4": "2 Ag at 2.90 Å, 2 Al at 2.90 Å and 8 Ga at 2.91 Å [cuboctahedron]", "Ga5": "10 Ga at 2.88 to 2.96 Å, 1 Al at 2.90 Å and 1 Ag at 2.91 Å [cuboctahedron]", "Al": "12 Ga at 2.90 Å [cuboctahedron]"}, "lowest_mixture_of_other_formulas": [{"formula": "Ga", "share_of_atoms": 0.875}, {"formula": "AgAl", "space_group": "Pmmn", "share_of_atoms": 0.125, "formation_energy_eV_per_atom": -0.043, "structure_is_from": "Alexandria"}], "energy_above_that_mixture_meV_per_atom": 135}, "notes_on_the_results": {"notes": ["No moments survive from a start with parallel spins."]}, "run_times": {"relaxation_and_ground_state": ["The learned potential PET-MAD, first guess at the structure, which DFT may not use (16 atoms): 12 s on 4 vCPUs (AMD EPYC).", "r²SCAN single point, 3 runs (16 atoms): from 15 s (128 k-points, light settings) to 32 s (128 k-points, spin-polarised, light settings) on 4 vCPUs (Intel Xeon), summing to 78 s.", "r²SCAN relaxation, 2 runs (16 atoms): 35 s (150 k-points, 16 steps) and 48 s (720 k-points, 7 steps) on 16 vCPUs (Intel Xeon).", "r²SCAN single point with band energies (16 atoms, 150 k-points, bands at 97 k-points): 19 s on 16 vCPUs (Intel Xeon).", "Together these used 33 vCPU-minutes."]}}